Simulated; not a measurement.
{"formula": "BaPm2F8", "space_group": "C2/m", "property": "relaxed structure and formation energy", "method": {"name": "r²SCAN", "program": "our DFT code", "known_error": "On compounds of trivalent lanthanides with 4f in the core in our tests, it missed measured volumes by 1.5% and five formation enthalpies by 0.1 eV per atom on average. Its competing phases and elements may have used any of our builds. Put on one zero, their energies agreed within 0.13 meV per atom in nine of ten, but about one magnetic run in fifty ended in another state."}, "notes": ["A learned potential took the relaxation's first steps, and DFT finished it. No distortion of lower symmetry was looked for, except any that an order of spins or orbitals brings, so the crystal may be unstable against one.", "The hull is built from a list of measured and predicted phases of these elements, in the same method. Most of those were relaxed by a learned potential and then loosely by DFT, which in a few left the potential's cell as it was.", "The density takes Pm's mass number as 145.", "A label such as F1 counts that element's sites, in the structure's order.", "The formation energy is relative to bcc Ba, double hcp Pm and F₂ molecules.", "Our list of phases has no other structure of this formula, so none was compared.", "Pm is calculated as trivalent, with its 4f electrons held in the core, so their moment and levels are left out. Its PAW file is pslibrary's, regenerated with an added f projector that was set by agreement with VASP.", "Holding 4f in the core leaves false steps in formation energy from one lanthanide to the next. The energy above the hull mostly cancels these steps. A frozen 4f shell overstates the lanthanides' contraction. In our r²SCAN tests against measured cells, insulators' volumes were typically 2% too large with Pr or Nd and 1 to 2% too small with Dy to Tm, against 0.5% too large with Y, La or Lu.", "Promethium has no stable isotope, so this crystal is radioactive.", "The gap in r²SCAN is usually too narrow, but the 4f levels that are left out, above all Pr's and Tb's, can really lie inside a wide gap, and make the real one narrower still."], "values": {"formation_energy_eV_per_atom": -4.391, "energy_above_hull_meV_per_atom": 7, "band_gap_eV": 7.76, "gap_is_direct": false, "least_direct_gap_eV": 7.8, "density_g_per_cm3": 5.83, "volume_Å3_per_atom": 15.0, "magnetic_order_without_4f_moments": "none", "dimensions_of_bonding": 3, "is_polar": false, "nearest_neighbours_Å": {"Pm–F": 2.31, "Ba–F": 2.7}, "neighbours": {"Ba": "12 F at 2.70 to 2.96 Å [BaF₁₂ cuboctahedron]", "Pm": "8 F at 2.31 to 2.39 Å", "F1": "2 Pm at 2.31 Å (141° apart) and 1 Ba at 2.70 Å", "F2": "2 Pm at 2.34 Å (109° apart) and 1 Ba at 2.74 Å", "F3": "2 Pm at 2.36 and 2.39 Å (111° apart) and 2 Ba at 2.92 and 2.96 Å"}, "shortest_distances_of_other_pairs_Å": {"Pm–Pm": 3.8}, "lowest_mixture_of_other_formulas": [{"formula": "BaPmF5", "space_group": "C2/c", "share_of_atoms": 0.636, "formation_energy_eV_per_atom": -4.354, "structure_is_by_analogy": true}, {"formula": "PmF3", "space_group": "Pnma", "share_of_atoms": 0.364, "formation_energy_eV_per_atom": -4.474, "structure_is_by_analogy": true}], "energy_above_that_mixture_meV_per_atom": 7}, "structure": {"cell": {"a": 7.172, "b": 10.75, "c": 4.359, "beta": 100.92}, "sites": [["Ba", "2a", 0, 0, 0], ["Pm", "4h", 0, 0.3232, 0.5], ["F", "4g", 0, 0.2516, 0], ["F", "4i", 0.3842, 0, 0.2123], ["F", "8j", 0.1866, 0.1376, 0.5643]], "relaxed_in": "r²SCAN", "before_relaxation": {"source": "a guess, made by putting other elements into another crystal's structure, and relaxing or resizing it with learned potentials", "space_group": "C2/m", "cell": {"a": 7.18, "b": 10.77, "c": 4.36, "beta": 100.25}, "sites": [["Ba", "2a", 0, 0, 0], ["Pm", "4h", 0, 0.3235, 0.5], ["F", "4g", 0, 0.254, 0], ["F", "4i", 0.3853, 0, 0.2191], ["F", "8j", 0.1866, 0.1391, 0.5662]]}}, "notes_on_the_results": {"notes": ["Through its 12 F, Ba shares faces with 2 Ba and 4 Pm, edges with 4 Pm, and corners with 4 Pm. Through its 8 F, Pm shares faces with 2 Ba, edges with 2 Ba and 3 Pm, and corners with 2 Ba and 2 Pm.", "The relaxed crystal is itself among the listed phases, one built by analogy with a form of BaY₂F₈.", "No moments survive from a start with parallel spins.", "The band gap is indirect, from the zone-boundary point k = (0, 1, 0.5) to Γ. The least direct gap lies at Γ. Here k is in the reciprocal axes of the conventional cell."]}, "run_times": {"relaxation_and_ground_state": ["The learned potential PET-OMat, first guess at the structure, which DFT may not use (11 atoms): 14 s on 4 vCPUs (Intel Xeon).", "Our DFT code, r²SCAN single point, 2 runs (11 atoms): 17 s (72 k-points, spin-polarised) and 17 s (288 k-points) on 4 vCPUs (Intel Xeon).", "Our DFT code, r²SCAN relaxation (11 atoms, 72 k-points, 5 steps): 15 s on 4 vCPUs (Intel Xeon).", "Our DFT code, r²SCAN single point with band energies (11 atoms, 72 k-points, bands at 129 k-points): 9 s on 16 vCPUs (Intel Xeon).", "Our DFT code, r²SCAN single point with band energies, 2 runs (11 atoms, 72 k-points): 8 s (bands at 19 k-points) and 11 s (bands at 15 k-points) on 4 vCPUs (Intel Xeon).", "Together these used 7.9 vCPU-minutes."]}}